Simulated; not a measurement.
{"formula": "Ta3V3Pt2", "space_group": "Pmm2", "property": "Bader charges", "method": {"name": "r²SCAN, with Bader's analysis of the density", "program": "our DFT code", "known_error": "In our tests on over 100 crystals, our DFT code's and VASP's mean charges of an element differed by 0.01 e in the median, and by about 0.3 e at most, in perchlorates, where our DFT code's match a calculation with all the electrons."}, "notes": ["A Bader charge is not an oxidation state: in a salt it's usually smaller, and in an alloy it also counts how the atoms share the space.", "Our own script averages the atoms' charges, and gives any maximum of the density on a bond between two like atoms of a non-metal or metalloid to those atoms.", "Electrons between the atoms, as in an electride, count as an atom's unless the density has a maximum there.", "The values leave out spin–orbit coupling.", "The remaining notes are on the crystal's structure and ground state.", "r²SCAN can give a metal moments that are too large, or that the real one lacks, and can choose the wrong order."], "caution": "The crystal's structure or ground state is in some doubt; see the notes after the results.", "structure": {"cell": {"a": 4.968, "b": 5.086, "c": 4.986}, "sites": [["Ta", "1a", 0, 0, 0], ["Ta", "2h", 0.5, 0.2497, 0.263], ["V", "1a", 0, 0, 0.4976], ["V", "2f", 0.2503, 0.5, 0.7503], ["Pt", "1b", 0, 0.5, 0.2533], ["Pt", "1c", 0.5, 0, 0.7575]], "relaxed_in": "r²SCAN", "starting_structure": "a calculated one from the Open Quantum Materials Database"}, "values": {"mean_charges_e": {"Ta": 0.73, "V": 0.77, "Pt": -2.24}, "mean_basin_volumes_Å3": {"Ta": 15.1, "V": 11.5, "Pt": 23.1}}, "ground_state": {"method": "r²SCAN", "program": "our DFT code", "energy_above_hull_meV_per_atom": 20, "magnetic_order": "ferrimagnetic", "kind_of_order_is_decided_in_this_method": false}, "notes_on_the_results": {"notes": ["The remaining notes are on the crystal's structure and ground state.", "The magnetic order is undecided, since most of the net moment is that of V spins, alone or in chains or layers, on which the other spins' couplings largely cancel, and no order was obtained that differs only in that these alternate."]}, "run_times": {"this_property": ["Our DFT code, r²SCAN single point with Bader charges (8 atoms, 686 k-points, spin-polarised): 1.8 min on 16 vCPUs (Intel Xeon)."]}}